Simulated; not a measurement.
{"formula": "Na4PbO4", "space_group": "P-1", "property": "point defect", "of": {"defect": "Pb vacancy"}, "method": {"name": "r²SCAN supercell at one k-point, searched from several starting structures in PBEsol, corrected for its size, and set against HSE06's band edges", "program": "VASP 6.6.1, with our DFT code for the band edges and the permittivity, and pydefect 0.10.1 for the correction"}, "notes": ["Charges from +4 to −4 were calculated, in a supercell of 54 atoms whose images lie 9.8 Å apart. There, at one mean-value k-point, away from Γ, VASP relaxed 67 defect structures with PBEsol, and then, with r²SCAN, the best at each charge that the defect held. A relaxation stops, often at its first step in the second functional, once it is predicted to gain under 4 meV more in the first or 8 meV in the second, and that gain is counted. One that runs out of steps may have up to 50 meV left. The size correction (after Kumagai and Oba) uses a static permittivity of 6.7 to 8.5 by axis.", "Only the nearest neighbours are listed, so longer bonds may be left out.", "The remaining notes are on the crystal's structure and ground state.", "The gap in r²SCAN is typically 20 to 30% too narrow, by our tests."], "caution": "Some of these results are doubtful; see the notes after them.", "values": {"stable_charges": null, "transition_levels": null, "formation_energy_with_fermi_level_at_valence_band_top_eV": null, "formation_energy_with_fermi_level_in_mid_gap_eV": null}, "structure": {"cell": {"a": 5.931, "b": 5.936, "c": 8.965, "alpha": 70.93, "beta": 82.49, "gamma": 68.76}, "sites": [["Na", "2i", 0.2214, 0.1121, 0.2054], ["Na", "2i", 0.2357, 0.9808, 0.5677], ["Na", "2i", 0.2461, 0.564, 0.4086], ["Na", "2i", 0.2518, 0.7481, 0.9949], ["Pb", "2i", 0.225, 0.3389, 0.7709], ["O", "2i", 0.0107, 0.1155, 0.8041], ["O", "2i", 0.0147, 0.685, 0.6225], ["O", "2i", 0.3419, 0.348, 0.9734], ["O", "2i", 0.4915, 0.1996, 0.6146]], "relaxed_in": "r²SCAN", "starting_structure": "a calculated one from the Materials Project"}, "ground_state": {"method": "r²SCAN", "program": "our DFT code", "energy_above_hull_meV_per_atom": 22, "magnetic_order": "none"}, "notes_on_the_results": {"notes": ["The band edges are HSE06's, by our DFT code, 2.8 eV apart. Aligned by the mean electrostatic potential, HSE06's valence-band top lies 0.70 eV below r²SCAN's, and its conduction-band bottom 0.30 eV above r²SCAN's, whose gap is 1.82 eV with the supercell's settings. These values leave out spin–orbit coupling, which hardly changes the ground state's gap. Unless it is said below, a deep level stays put while those edges move, so its depth changes by that edge's shift.", "The defect's levels aren't settled, since at a charge of 0 and −2 the whole cell rearranged. Started from the same rearrangement, the perfect supercell gains nothing that matters in PBEsol, so the rearrangement is the defect's own, and reaches too far for this cell.", "The study goes on without counting those runs of the defect, so none of the numbers below is settled. As the Fermi level rises through the gap, the defect's charge goes from +3 to +2, then +1, then 0. (+3/+2) lies 0.06 eV above the valence-band top and 2.76 eV below the conduction-band bottom. (+2/+1) lies 1.38 eV above the valence-band top and 1.44 eV below the conduction-band bottom. (+1/0) lies 1.97 eV above the valence-band top and 0.84 eV below the conduction-band bottom.", "At a charge of 0, one O atom nearby moves 2.6 Å away from the site, and then has 5 Na at 2.24 to 2.46 Å and 1 Pb at 2.33 Å, while one other O atom moves 1.9 Å towards the site, and 3 atoms have between them formed 2 O–O bonds of 1.47 Å. At a charge of +1, with one unpaired electron and 99% of the atoms' spin on four O, one O atom nearby moves 2.9 Å, into the empty site, and then has 1 O at 1.44 Å, while one other O atom moves 2.4 Å, and 4 atoms have between them formed 2 O–O bonds of 1.44 Å. At a charge of +2, one O atom nearby moves 2.7 Å, into the empty site, and then has 1 O at 1.38 Å, while one other O atom moves 2.0 Å towards the site, and 4 atoms have between them formed 2 O–O bonds of 1.38 Å. At a charge of +3, with one unpaired electron and 97% of the atoms' spin on four O, one O atom nearby moves 2.6 Å, into the empty site, and then has 1 O at 1.29 Å, while one other O atom moves 2.0 Å, and 4 atoms have between them formed 2 O–O bonds of 1.29 Å.", "Formation energy, not settled: 2.61 eV with the Fermi level in mid-gap (−0.24 eV at the valence-band top and 3.17 eV at the conduction-band bottom), under the conditions of growth that favour the defect most, with a chemical potential, counted from the element at 0 K, of −2.65 eV for Pb, in equilibrium with O₂ gas at 1000 K and 1 bar, solid Na₂PbO₃ from the Materials Project and solid Na₆PbO₅ from the Materials Project. Under the conditions that favour it least, it costs 1.22 eV more. Where the energy is below zero, the defect would form until it had moved the Fermi level. These energies put the crystal 22 meV per atom above its competing phases of other formulas, which is within the functional's error, so it is taken as level with them, which narrows the chemical potentials' range or fixes them.", "At a charge of +2 the defect can capture an electron from the conduction-band bottom, which frees 1.44 eV. Its luminescence isn't settled, since with the atoms held the charge of +1 didn't stay on the defect, so these numbers are only for information. The atoms then move, by 4.1 amu^½ Å in mass-weighted distance, and give 1.26 eV to phonons, so the emission peaks at 0.17 eV. Of that relaxation, 0.38 eV is the correction for the cell's size, mostly for the ions' polarisation beyond it. The motion and its forces are only those within the cell. By the forces that set off that motion, the phonons' mean energy is 18 meV, and so the Huang–Rhys factor is 69. That makes the band 0.36 eV wide at half its height in the cold, and 0.61 eV at 300 K. The two states' parabolas cross 0.01 eV up, which is the classical barrier to capture without light. Any error in HSE06's gap passes into these energies.", "At a charge of 0 and −2 at least one starting structure didn't settle, or rearranged the whole cell, and is left out. At a charge of −2 or above, the vacancy's holes can bond the anions around it in many ways. So further starting structures brought those anions together, or moved one towards the empty site. The most promising new structures, if any, were also relaxed in r²SCAN, and count where it finds them clearly lower. A still lower one isn't ruled out. That near the valence-band top, and at so high a charge, (+3/+2) may not lie in the gap at all, given the error of the correction for the cell's size.", "These further numbers aren't settled. States at a charge of 0 and −2 aren't counted, since the whole cell rearranged. If they are counted, then by r²SCAN's own states, at +4, +3, +2, +1, 0, −1, −2, −3 and −4, (+1/0) lies 1.19 eV below the conduction-band bottom, and (0/−2) lies 0.23 eV below the conduction-band bottom.", "The remaining notes are on the crystal's structure and ground state.", "Learned potentials relaxed some other structures of this formula and put them higher, and DFT didn't calculate them, so one may still be lower."], "on_the_method": {"known_error": "This sort of defect wasn't checked systematically, but donors' levels deeper than 0.1 eV were 0.4 eV from measured ones on average, and anion vacancies' 0.6 eV; formation energies were 0.5 eV off for Schottky and Frenkel pairs, nearly all in halides, and a like calculation of neutral oxygen vacancies was 0.8 eV off."}}, "run_times": {"this_property": ["Our DFT code, r²SCAN single point (18 atoms, 32 k-points): 19 s on 4 vCPUs (AMD EPYC).", "Our DFT code, HSE06 single point (18 atoms, 32 k-points): 1.8 min on 16 vCPUs (AMD EPYC).", "Our DFT code, r²SCAN single point with band energies (18 atoms, 75 k-points, bands at 4 k-points): 8 s on 16 vCPUs (AMD EPYC).", "Our DFT code, r²SCAN DFPT Γ-point phonons, permittivity and Born charges with their ground state (18 atoms, 60 k-points, further k-points of its own for the field's response): 94 s on 16 vCPUs (AMD EPYC).", "pydefect, finite-size charge corrections, 70 runs: 2 to 3 s each on 4 vCPUs, summing to 3.0 min.", "Its runs, timed or not, include those on the perfect crystal, and any on an element, but not those behind its hull of competing phases."]}}